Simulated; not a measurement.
{"formula": "SrSe", "space_group": "R3m", "property": "electric field gradients and quadrupole couplings", "method": {"name": "r²SCAN+rVV10", "program": "dft", "known_error": "In our tests on 74 crystals, 83 quadrupole couplings of various elements lay typically 10% from the measured ones, and within 25% four times in five, though small ones can be far off."}, "notes": ["The gradients are for atoms at rest. Vzz is the tensor's principal value of largest size. A coupling is the size of eQVzz/h, for the isotope's tabulated quadrupole moment Q (Stone, IAEA, INDC(NDS)-0833, 2021). A site's number counts its element's sites in the structure's order.", "The remaining notes are on the crystal's structure and ground state.", "The gap in r²SCAN+rVV10 is typically 20 to 30% too narrow, by our tests."], "values": {"sites": {"Sr1": {"Vzz_1e21_V_per_m2": -0.57, "asymmetry": 0.0, "Vzz_axis": "along c", "isotope": "87Sr", "quadrupole_coupling_size_MHz": 4.19, "highest_NQR_line_MHz": 0.698}, "Sr2": {"Vzz_1e21_V_per_m2": -3.24, "asymmetry": 0.0, "Vzz_axis": "along c", "isotope": "87Sr", "quadrupole_coupling_size_MHz": 23.9, "highest_NQR_line_MHz": 3.98}, "Se1": {"Vzz_1e21_V_per_m2": 0.41, "asymmetry": 0.0}, "Se2": {"Vzz_1e21_V_per_m2": -0.88, "asymmetry": 0.0}}}, "structure": {"cell": {"a": 4.324, "c": 22.713}, "sites": [["Sr", "3a", 0, 0, 0], ["Sr", "3a", 0, 0, 0.1693], ["Se", "3a", 0, 0, 0.4165], ["Se", "3a", 0, 0, 0.5859]], "relaxed_in": "r²SCAN+rVV10", "starting_structure": "a calculated one from the Alexandria database"}, "ground_state": {"method": "r²SCAN+rVV10", "program": "dft", "energy_above_hull_meV_per_atom": 101, "magnetic_order": "none"}, "notes_on_the_results": {"notes": ["The remaining notes are on the crystal's structure and ground state.", "The crystal lies 101 meV per atom above another structure of this formula, a measured one (COD 9008729) in space group Fm-3m."]}, "run_times": {"this_property": ["r²SCAN+rVV10 single point with electric field gradients (4 atoms, 392 k-points): 14 s on 4 vCPUs (Intel Xeon)."]}}